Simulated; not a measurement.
{"formula": "Ba2MoO5", "space_group": "P1", "property": "dielectric response", "method": {"name": "r²SCAN perturbation theory, at 0 K", "program": "dft", "known_error": "In our tests against measurements, in r²SCAN, electronic permittivities under 5, in transition metals' compounds, were typically 10% off (4 crystals), and static ones under 20 were 4% off (85, mostly measured at room temperature)."}, "notes": ["The indices and the reflectance, at normal incidence, hold well below the gap and above the vibrations, and the polarisability is by Clausius and Mossotti's relation. A single permittivity is a mean over directions, and the single index and the reflectance follow from the mean electronic permittivity. The principal indices are listed lowest first, and the birefringence is their spread.", "Tensors have x along a and y in the plane of a and b, and a Born tensor is that of the atom at its site's listed position, with a row for each direction of the field. An element's sites are numbered in the structure's order.", "The listed frequencies are harmonic, at Γ and transverse, with each degenerate set given once. Stability away from Γ wasn't calculated.", "The static permittivity is for a cell that keeps its shape, so it leaves out any part from a piezoelectric strain.", "The remaining notes are on the crystal's structure and ground state.", "The gap in r²SCAN is typically 20 to 30% too narrow, by our tests."], "caution": "The crystal's structure or ground state is in some doubt; see the notes after the results.", "structure": {"cell": {"a": 4.436, "b": 11.704, "c": 11.982, "alpha": 90, "beta": 90.26, "gamma": 90.21}, "sites": [["Ba", "1a", 0, 0, 0], ["Ba", "1a", 0.0018, 0.0304, 0.3561], ["Ba", "1a", 0.0064, 0.53, 0.2794], ["Ba", "1a", 0.0198, 0.5007, 0.6353], ["Ba", "1a", 0.5083, 0.2306, 0.1346], ["Ba", "1a", 0.5209, 0.7013, 0.8562], ["Ba", "1a", 0.5223, 0.2012, 0.779], ["Ba", "1a", 0.5331, 0.7308, 0.5002], ["Mo", "1a", 0.1089, 0.929, 0.695], ["Mo", "1a", 0.4198, 0.8022, 0.1953], ["Mo", "1a", 0.4245, 0.3026, 0.4403], ["Mo", "1a", 0.9354, 0.4287, 0.9403], ["O", "1a", 0.0115, 0.8873, 0.5569], ["O", "1a", 0.0146, 0.8332, 0.8061], ["O", "1a", 0.0149, 0.1179, 0.1749], ["O", "1a", 0.021, 0.5733, 0.9057], ["O", "1a", 0.0226, 0.0733, 0.7291], ["O", "1a", 0.0281, 0.618, 0.4603], ["O", "1a", 0.0247, 0.8067, 0.1957], ["O", "1a", 0.0287, 0.3331, 0.8292], ["O", "1a", 0.0295, 0.3083, 0.4399], ["O", "1a", 0.0326, 0.3876, 0.0785], ["O", "1a", 0.504, 0.9239, 0.696], ["O", "1a", 0.5073, 0.1579, 0.4064], ["O", "1a", 0.5111, 0.1128, 0.9597], ["O", "1a", 0.508, 0.658, 0.2298], ["O", "1a", 0.5139, 0.8979, 0.3067], ["O", "1a", 0.5174, 0.3976, 0.3284], ["O", "1a", 0.5162, 0.8441, 0.0575], ["O", "1a", 0.5225, 0.6134, 0.6753], ["O", "1a", 0.5251, 0.3447, 0.578], ["O", "1a", 0.5402, 0.4228, 0.9394]], "relaxed_in": "r²SCAN", "starting_structure": "a calculated one from the Alexandria database"}, "values": {"static_permittivity": 9.9, "electronic_permittivity": 3.33, "ionic_permittivity": 6.57, "refractive_index": 1.82, "principal_refractive_indices": [1.795, 1.818, 1.857], "birefringence": 0.062, "reflectance_below_the_gap": 0.085, "electronic_polarisability_Å3_per_formula_unit": 16.2, "static_permittivity_tensor": [[9.36, -0.18, 0.04], [-0.18, 10.2, 0], [0.04, 0, 10.1]], "electronic_permittivity_tensor": [[3.3, -0.01, 0], [-0.01, 3.22, 0], [0, 0, 3.45]], "born_charges_e": [{"site": "Ba1", "mean": 2.54, "tensor": [[2.84, -0.06, 0.11], [-0.04, 2.25, 0.26], [0.03, 0.05, 2.52]]}, {"site": "Ba2", "mean": 2.79, "tensor": [[2.45, 0.01, -0.1], [0.04, 2.86, -0.12], [-0.02, -0.4, 3.07]]}, {"site": "Ba3", "mean": 2.79, "tensor": [[2.44, 0.06, 0.11], [0.04, 2.87, 0.12], [0, 0.4, 3.07]]}, {"site": "Ba4", "mean": 2.53, "tensor": [[2.83, -0.02, -0.1], [-0.01, 2.25, -0.26], [0, -0.05, 2.52]]}, {"site": "Ba5", "mean": 2.53, "tensor": [[2.83, 0.01, -0.12], [0.02, 2.26, 0.26], [0, 0.05, 2.51]]}, {"site": "Ba6", "mean": 2.79, "tensor": [[2.44, -0.15, 0.06], [-0.01, 2.86, 0.12], [-0.02, 0.4, 3.07]]}, {"site": "Ba7", "mean": 2.79, "tensor": [[2.43, 0.11, 0.13], [0.03, 2.87, -0.12], [-0.04, -0.4, 3.07]]}, {"site": "Ba8", "mean": 2.54, "tensor": [[2.84, -0.02, -0.09], [0.01, 2.26, -0.26], [0, -0.05, 2.52]]}, {"site": "Mo1", "mean": 4.1, "tensor": [[4.5, -0.09, 0], [-0.12, 3.79, 0.17], [0.01, 0.53, 4.0]]}, {"site": "Mo2", "mean": 4.1, "tensor": [[4.49, -0.1, -0.01], [-0.12, 3.79, -0.17], [-0.02, -0.54, 4.01]]}, {"site": "Mo3", "mean": 4.09, "tensor": [[4.48, -0.14, 0.01], [-0.12, 3.8, 0.16], [0.03, 0.53, 4.01]]}, {"site": "Mo4", "mean": 4.1, "tensor": [[4.5, 0.12, 0.01], [0.12, 3.78, -0.17], [0.02, -0.53, 4.01]]}, {"site": "O1", "mean": -1.8, "tensor": [[-1.27, -0.16, -0.5], [-0.17, -1.11, -0.5], [-0.48, -0.47, -3.02]]}, {"site": "O2", "mean": -1.81, "tensor": [[-1.48, -0.33, 0.41], [-0.3, -1.96, 0.97], [0.32, 0.8, -1.99]]}, {"site": "O3", "mean": -2.43, "tensor": [[-2.37, -0.02, 0], [-0.05, -1.99, 0.05], [0.02, 0.36, -2.91]]}, {"site": "O4", "mean": -1.81, "tensor": [[-1.41, -0.47, 0.11], [-0.4, -3.0, 0.69], [0.17, 0.91, -1.02]]}, {"site": "O5", "mean": -1.8, "tensor": [[-1.42, 0.44, 0.13], [0.4, -2.99, -0.68], [0.17, -0.9, -1.01]]}, {"site": "O6", "mean": -2.43, "tensor": [[-2.37, -0.01, 0], [0.02, -2.0, -0.04], [0, -0.36, -2.92]]}, {"site": "O7", "mean": -1.58, "tensor": [[-3.23, 0.13, 0.03], [0.11, -0.85, 0.07], [0.03, 0.11, -0.65]]}, {"site": "O8", "mean": -1.81, "tensor": [[-1.48, 0.32, 0.39], [0.29, -1.96, -0.98], [0.31, -0.8, -1.99]]}, {"site": "O9", "mean": -1.57, "tensor": [[-3.22, 0.14, -0.03], [0.12, -0.85, -0.06], [-0.03, -0.11, -0.65]]}, {"site": "O10", "mean": -1.8, "tensor": [[-1.27, 0.17, -0.5], [0.17, -1.1, 0.49], [-0.46, 0.47, -3.02]]}, {"site": "O11", "mean": -1.58, "tensor": [[-3.23, 0.14, -0.04], [0.12, -0.85, -0.07], [-0.04, -0.11, -0.65]]}, {"site": "O12", "mean": -1.81, "tensor": [[-1.42, 0.46, 0.14], [0.41, -3.0, -0.68], [0.17, -0.9, -1.01]]}, {"site": "O13", "mean": -2.43, "tensor": [[-2.37, -0.03, -0.03], [0.02, -2.0, 0.05], [-0.01, 0.36, -2.91]]}, {"site": "O14", "mean": -1.81, "tensor": [[-1.43, 0.45, -0.11], [0.43, -2.98, 0.69], [-0.18, 0.91, -1.01]]}, {"site": "O15", "mean": -1.81, "tensor": [[-1.47, -0.31, -0.4], [-0.32, -1.97, -0.98], [-0.33, -0.8, -2.0]]}, {"site": "O16", "mean": -1.81, "tensor": [[-1.48, -0.3, 0.39], [-0.32, -1.96, 0.97], [0.32, 0.8, -2.01]]}, {"site": "O17", "mean": -1.8, "tensor": [[-1.28, -0.16, 0.51], [-0.16, -1.11, 0.5], [0.48, 0.48, -3.02]]}, {"site": "O18", "mean": -2.43, "tensor": [[-2.38, 0.08, 0.01], [0.04, -1.99, -0.05], [0.02, -0.37, -2.92]]}, {"site": "O19", "mean": -1.8, "tensor": [[-1.28, -0.14, -0.5], [-0.15, -1.11, -0.5], [-0.47, -0.48, -3.01]]}, {"site": "O20", "mean": -1.58, "tensor": [[-3.23, -0.14, -0.04], [-0.13, -0.85, 0.07], [-0.04, 0.11, -0.65]]}], "infrared_active_frequencies_cm-1": [41, 43, 44, 49, 50, 54, 59, 60, 67, 70, 77, 77, 79, 80, 81, 86, 87, 88, 94, 94, 95, 97, 99, 101, 101, 104, 116, 117, 118, 120, 124, 125, 129, 134, 150, 152, 155, 199, 202, 202, 206, 208, 211, 213, 215, 220, 221, 235, 236, 249, 252, 290, 291, 299, 305, 307, 315, 316, 319, 328, 343, 351, 352, 353, 356, 358, 361, 362, 364, 368, 369, 370, 372, 385, 390, 417, 419, 783, 785, 795, 807, 810, 811, 813, 817, 831, 860, 863, 871, 890, 890, 890, 891], "permittivity_that_each_adds": [0.0, 0.0, 0.0, 0.01, 0.0, 0.0, 0.01, 0.01, 0.09, 0.08, 0.23, 0.35, 0.01, 0.05, 0.09, 0.05, 0.07, 0.37, 0.71, 0.11, 0.24, 0.16, 0.16, 0.0, 0.24, 0.08, 0.13, 0.25, 0.08, 0.02, 0.06, 0.08, 0.01, 0.0, 0.0, 0.0, 0.01, 0.01, 0.04, 0.03, 0.01, 0.08, 0.01, 0.02, 0.19, 0.6, 0.14, 0.01, 0.0, 0.01, 0.01, 0.23, 0.08, 0.0, 0.0, 0.0, 0.01, 0.0, 0.03, 0.07, 0.12, 0.07, 0.02, 0.04, 0.03, 0.04, 0.02, 0.04, 0.03, 0.2, 0.02, 0.04, 0.01, 0.0, 0.02, 0.0, 0.0, 0.15, 0.01, 0.14, 0.03, 0.07, 0.04, 0.04, 0.0, 0.0, 0.01, 0.0, 0.01, 0.0, 0.0, 0.0, 0.0], "other_optical_frequencies_cm-1": [], "highest_polar_longitudinal_frequency_cm-1": 895}, "ground_state": {"method": "r²SCAN", "program": "dft", "energy_above_hull_meV_per_atom": 77, "magnetic_order": "none"}, "notes_on_the_results": {"notes": ["Of the 6.57 that the ions add to the mean permittivity, 0.71 comes from the vibration at 94 cm⁻¹ (kinetic energy 36% Mo, 33% O and 31% Ba) and 0.60 from that at 220 cm⁻¹ (95% O). The lowest vibration that adds 0.1 or more is at 77 cm⁻¹ (54% Ba, 24% O and 22% Mo), and adds 0.23. The polar vibrations' mean frequency, weighted by what each adds and taken over inverse squares, is 116 cm⁻¹.", "The lowest optical vibration's kinetic energy is 57% Ba, 23% Mo and 20% O, and the highest one's 100% O.", "The remaining notes are on the crystal's structure and ground state.", "The crystal lies 77 meV per atom above another structure of this formula, one built by analogy with a form of Ba₂IrO₅, in space group Pna2_1."]}, "run_times": {"this_property": ["r²SCAN DFPT Γ-point phonons, permittivity and Born charges with their ground state (32 atoms, 24 k-points, further k-points of its own for the field's response): 2.5 min on 16 vCPUs (AMD EPYC 9R45)."]}}